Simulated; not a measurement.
{"molecule": "ZnMe(NEt2)", "what": "The cross section and rate for the ionisation of (diethylamido)(methyl)zinc by electrons, with its polarisability, in the gas", "formula": "C5H13NZn", "ligands": {"Me": "methyl", "NEt2": "diethylamido"}, "about": "Each species is calculated as one molecule in vacuum, in its lowest form found. Molecules are chosen to fill series, and some have never been made.", "series": ["The ions of MMe(NEt2), in the gas", "The ions of Zn(NEt2)X, in the gas", "The ions of ZnMeX, in the gas", "The ions of ZnMe₂₋ₙ(NEt2)ₙ, in the gas"], "method": {"structure": "The lowest form found of the neutral, a singlet, from starts that the learned potential OrbMol-v2 proposed. It was relaxed in ωB97X-D3(BJ), in PySCF.", "cross_section": "The binary-encounter-Bethe (BEB) model of Kim and Rudd (Phys. Rev. A 50, 3954), a formula with no fitted constant, on the binding and kinetic energies of Hartree–Fock orbitals from PySCF 2.15.1. Those are in def2-TZVP. The level with the largest share (99%) of the orbital that ωB97X-D3(BJ)'s ion lacks is moved to ωB97M-V's vertical ionisation energy, as is any that lies above that, and the others keep Hartree–Fock's energies, which are often too deep. The rates depend strongly on those levels, so they're rougher than the peak. It's the total over all the ions that a collision gives, but leaves out excitation followed by autoionisation. Orbitals of like energies are listed together. Atoms beyond Ne have that basis uncontracted, and SBKJC core potentials, after Huo and Kim (Chem. Phys. Lett. 319, 576). Ionisation from those cores is left out.", "on_G₀W₀'s_levels": "The same sum, on ωB97X-D3(BJ)'s orbitals in that basis, with their binding energies from PySCF's G₀W₀ (density-fitted, by analytic continuation), and with no level moved. Each estimates a band of the photoelectron spectrum, without spin–orbit coupling, though beyond about 20 eV a real band often breaks up into satellites. Levels that DFT puts deeper than 40 eV only keep DFT's energies, and are marked so. A level's make-up is Löwdin's, in the free atoms' orbitals.", "dipole_and_polarisability": "ωB97M-V without its VV10 term, in PySCF, with all electrons in x2c-TZVPPall and diffuse functions. The polarisability is the electronic part alone, from the dipole in small static fields."}, "checks_against_measurements": ["On 13 measured peak cross sections of main-group molecules (etchants, CO2 and halides of Si, Ga, Ge and Sn), BEB on Hartree–Fock's levels is off by a mean of 1.54 Å² (20.6%), and it misses the limits that were set beforehand (20% in values, 50% in their differences, and 85% of those with the right sign). Its mean signed error is -9.8%, and its largest is 3.71 Å². Its differences between related molecules are 38% off, and 10 of the 11 that are clearly not zero have the right sign. On those 13, BEB on G₀W₀'s levels is off by 22.7%, and misses the limits too. On 7 more (alcohols, oxides of nitrogen and C2H2), which are too few to judge, the two are off by 12.5% and 20.6%, or 16.1% and 19.5% with a rough value for SiMe4.", "The rates, and the cross sections away from the peak, aren't checked.", "On 240 measured photoelectron bands up to 20 eV, of 50 small closed-shell molecules with no metal (matched in order), G₀W₀ is off by a mean of 0.24 eV (1.6%) and at most 1.0 eV, which passes the limit of 3% that was set beforehand. On 58 measured first bands of closed shells, many with heavy atoms, G₀W₀ is off by a mean of 0.15 eV (1.3%) and at most 0.5 eV, which passes the limit of 3% that was set beforehand. Radicals' aren't checked.", "On 16 measured polarisabilities (of hydrides, halides, three metallocenes and OsO4), ωB97M-V is off by a mean of 0.31 Å³ (3.6%), which passes the limit of 6% that was set beforehand, as do its trends. It had no case like this one, so this counts as unchecked."], "vertical_ionisation_energy_eV": {"ωB97M-V": 7.39, "PBE0-D3(BJ)": 7.24, "r²SCAN-D4": 7.18, "B2GP-PLYP-D3(BJ)": 7.4}, "Hartree–Fock_orbitals_[binding_eV,kinetic_eV,electrons]": [[8.6, 43.3, 2, "moved to the ionisation energy"], [10.5, 33.0, 2], [12.2, 44.6, 2], [12.9, 30.5, 2], [12.9, 39.4, 2], [13.8, 29.8, 4], [14.2, 28.9, 4], [14.6, 34.6, 2], [15.6, 35.0, 2], [16.2, 24.9, 2], [16.9, 35.2, 2], [17.2, 26.6, 2], [20.2, 192.2, 2], [21.2, 296.8, 8], [21.9, 103.4, 2], [22.4, 40.0, 2], [24.6, 43.6, 2], [26.0, 41.0, 2], [27.9, 36.0, 2], [31.8, 45.9, 2], [105.7, 151.2, 6], [157.9, 79.2, 2], [305.3, 436.0, 10], [421.8, 601.9, 2]], "BEB_cross_section_Å²": {"8 eV": 0.133, "10 eV": 0.585, "12 eV": 1.15, "15 eV": 2.7, "20 eV": 6.63, "30 eV": 12.5, "50 eV": 17.6, "70 eV": 18.8, "100 eV": 18.5, "200 eV": 15.0, "500 eV": 9.13, "1000 eV": 5.65}, "its_peak": {"eV": 77, "Å²": 18.9}, "BEB_rate_coefficient_for_Maxwellian_electrons_m³_per_s": {"kT = 2 eV": {"value": 7.5e-16, "with_the_methods'_highest_and_lowest_ionisation_energies": [7.4e-16, 8.3e-16]}, "kT = 3 eV": {"value": 4.5e-15, "with_the_methods'_highest_and_lowest_ionisation_energies": [4.5e-15, 4.8e-15]}, "kT = 5 eV": {"value": 2.6e-14, "with_the_methods'_highest_and_lowest_ionisation_energies": [2.6e-14, 2.7e-14]}, "kT = 10 eV": {"value": 1.3e-13, "with_the_methods'_highest_and_lowest_ionisation_energies": [1.3e-13, 1.3e-13]}}, "on_G₀W₀'s_levels": {"G₀W₀_levels_[binding_eV,kinetic_eV,electrons,make-up]": [[7.7, 46.6, 2, "74% N 2p"], [10.1, 35.9, 2, "62% C 2p"], [11.4, 55.7, 2, "29% C 2p, 27% Zn 4s"], [12.0, 42.4, 2, "70% C 2p"], [12.2, 29.8, 2, "51% C 2p, 47% H 1s"], [13.1, 31.0, 4, "52% C 2p, 39% H 1s"], [13.6, 41.1, 6, "55% C 2p, 36% H 1s"], [14.5, 45.2, 2, "65% C 2p"], [15.2, 28.1, 2, "64% C 2p, 31% H 1s"], [15.5, 94.0, 2, "46% C 2p, 22% Zn 3d"], [15.8, 64.6, 2, "53% C 2p, 23% H 1s"], [16.5, 236.7, 6, "77% Zn 3d"], [16.5, 294.7, 4, "96% Zn 3d"], [19.2, 48.7, 2, "27% C 2p, 25% H 1s"], [20.1, 38.7, 2, "39% C 2s, 33% H 1s"], [21.7, 37.8, 2, "53% C 2s, 40% H 1s"], [22.8, 40.6, 2, "43% C 2s, 28% H 1s"], [24.4, 36.8, 2, "57% C 2s, 25% H 1s"], [27.0, 46.3, 2, "39% N 2s, 33% C 2s"], [90.1, 150.6, 6, "100% Zn 3p", "DFT's"], [137.3, 78.8, 2, "99% Zn 3s", "DFT's"], [279.5, 435.5, 10, "99% C 1s", "DFT's"], [391.0, 601.4, 2, "100% N 1s", "DFT's"]], "BEB_cross_section_Å²": {"8 eV": 0.0624, "10 eV": 0.458, "12 eV": 1.1, "15 eV": 3.09, "20 eV": 7.34, "30 eV": 13.6, "50 eV": 19.0, "70 eV": 20.3, "100 eV": 20.0, "200 eV": 16.4, "500 eV": 10.1, "1000 eV": 6.27}, "its_peak": {"eV": 78, "Å²": 20.3}, "BEB_rate_coefficient_for_Maxwellian_electrons_m³_per_s": {"kT = 2 eV": 7.1e-16, "kT = 3 eV": 4.7e-15, "kT = 5 eV": 2.8e-14, "kT = 10 eV": 1.4e-13}, "agreement": "Its first level, at 7.66 eV, is 4% above ωB97M-V's vertical ionisation energy. Its peak is 8% above that on Hartree–Fock's levels, and its rate at kT = 3 eV is 4% above theirs."}, "in_ωB97M-V": {"dipole_moment_D": 0.12, "mean_polarisability_Å³": 14.8}, "atoms_in_ωB97X-D3(BJ)_Å": "Zn 0.000 0.000 0.000; C -0.261 1.606 1.042; H -1.240 2.063 0.826; H -0.227 1.389 2.122; H 0.515 2.358 0.826; C -1.348 -0.610 -2.617; C -0.427 -1.762 -2.238; N 0.245 -1.518 -0.983; C 1.130 -2.585 -0.576; C 1.809 -2.278 0.753; H -0.778 0.330 -2.724; H -2.126 -0.459 -1.849; H -1.860 -0.796 -3.574; H 0.311 -1.919 -3.054; H -1.023 -2.699 -2.189; H 1.910 -2.765 -1.347; H 0.574 -3.543 -0.484; H 1.062 -2.143 1.555; H 2.413 -1.356 0.682; H 2.483 -3.092 1.063", "run_times": ["ωB97X-D3(BJ) relaxations of a neutral species, with its vibrations, and its single points in four functionals and with spin–orbit coupling, and its ions at that structure, its Hartree–Fock orbitals and its dipole in small fields, in PySCF (20 atoms): 676 s on 8 vCPUs (AMD EPYC).", "ωB97X-D3(BJ) single points of a neutral and its cation, with the neutral's Hartree–Fock orbitals and G0W0 levels, in PySCF (20 atoms): 193 s on 8 vCPUs (AMD EPYC)."]}